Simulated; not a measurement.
{"formula": "SrAg2CrF8", "space_group": "P2/m", "property": "magnetic ordering temperature, exchange couplings and magnons", "method": {"name": "r²SCAN linear response, with a classical Monte Carlo", "program": "The DFT code and UppASD 6.0.2"}, "notes": ["These values belong to the calculated collinear order, which may well not be the real one, and another order would have others.", "The spins are turned slightly, with all the electrons free to relax, and the energy is mapped on E = −Σ J e·e over pairs of unit vectors, so a positive J favours parallel spins.", "The response leaves out the U with which the crystal was relaxed.", "The Curie–Weiss temperature is much rougher than an ordering temperature, and can have the wrong sign where couplings compete.", "A coupling's neighbours are the number of such pairs that an atom of its first site has, on average.", "The remaining notes are on the crystal's structure and ground state.", "r²SCAN+U can choose the wrong magnetic order, or give one to a crystal that really has none."], "caution": "Some of these results are doubtful; see the notes after them.", "structure": {"cell": {"a": 4.473, "b": 7.099, "c": 5.353, "beta": 96.65}, "sites": [["Ag", "2i", 0, 0.2603, 0], ["Sr", "1g", 0.5, 0, 0.5], ["Cr", "1h", 0.5, 0.5, 0.5], ["F", "2m", 0.0156, 0, 0.2425], ["F", "2n", 0.1297, 0.5, 0.2826], ["F", "4o", 0.3945, 0.2987, 0.7114]], "relaxed_in": "r²SCAN+U (U = 1 eV on Cr)", "starting_structure": "a calculated one from the Alexandria database"}, "values": {"curie_temperature_K": 81, "mean_field_temperature_K": 107, "curie_weiss_temperature_K": 107, "model_keeps_the_order": true, "magnon_bandwidth_meV": 40, "spin_wave_stiffness_meV_Å2": 165, "exchange_stiffness_pJ_per_m": 0.78, "mean_spins_with_what_they_induce_μB": {"Cr": 2.0}, "chief_couplings": [{"pair": "Cr–Cr", "distance_Å": 4.47, "neighbours": 2, "J_meV": 0.26}, {"pair": "Cr–Cr", "distance_Å": 5.35, "neighbours": 2, "J_meV": 0.85}, {"pair": "Cr–Cr", "distance_Å": 6.57, "neighbours": 2, "J_meV": 5.31}, {"pair": "Cr–Cr", "distance_Å": 7.1, "neighbours": 2, "J_meV": 3.15}, {"pair": "Cr–Cr", "distance_Å": 8.39, "neighbours": 4, "J_meV": 0.3}, {"pair": "Cr–Cr", "distance_Å": 8.89, "neighbours": 4, "J_meV": 0.3}, {"pair": "Cr–Cr", "distance_Å": 9.67, "neighbours": 4, "J_meV": 1.55}]}, "ground_state": {"method": "r²SCAN+U", "program": "dft", "energy_above_hull_meV_per_atom": 48, "magnetic_order": "ferrimagnetic", "kind_of_order_is_decided_in_this_method": false}, "notes_on_the_results": {"notes": ["An oxide or a halide without a gap is often a false metal, whose couplings can be far from the real crystal's.", "In this calculation it is a metal. The moment on Ag (0.27 μB) counts as induced, and not as a spin. Induced moments are by Hirshfeld's partitioning.", "All of one atom's couplings add up to: Cr +27.7 meV. The model fades them out between 12 and 24 Å, and each sum is of the faded ones, though the chief couplings are given whole.", "In the model this order is stable against every small turn, so no spiral, canting or other order lies lower.", "The magnons are from linear spin-wave theory without anisotropy. Their stiffness is the geometric mean of three principal values that run from 31 to 390 meV Å². The higher magnons would be broadened by the electrons' spin flips.", "The response is on a k-mesh of 550 points, with a smearing of 0.1 eV.", "A metal's distant couplings converge slowly. In our test on 142 metals of up to 16 atoms, by the force theorem, a k-mesh 1.5 times as fine, with the couplings faded out by 36 Å, changed the mean-field temperature by a median 1%. It changed those stiffnesses and magnon speeds that we would give as values by a median 3%, and one in ten by over 14%, and it reversed the order's stability against small turns in 9 of the metals.", "The remaining notes are on the crystal's structure and ground state.", "The magnetic order is undecided, since the lowest states are too close to rank with confidence.", "The crystal comes out as a metal with its U, which suits insulators: a U favours moments, and an order of charges or orbitals that would open a gap can be missed."]}, "run_times": {"this_property": ["r²SCAN single point (12 atoms, 90 k-points, spin-polarised, light settings): 26 s on 4 vCPUs (AMD EPYC).", "r²SCAN single point with exchange couplings (12 atoms, 550 k-points, spin-polarised): 20 min on 8 vCPUs (Intel Xeon).", "UppASD, classical Heisenberg Monte Carlo temperature scan with the model's ground state and spin waves (1 spin and 180 couplings per cell, supercells of some thousands of spins): 1.8 min on 2 vCPUs (AMD EPYC).", "Together these used 2.7 vCPU-hours."]}}